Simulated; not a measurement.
{"formula": "LaY2Ni4In2", "space_group": "C2/m", "property": "Bader charges", "method": {"name": "r²SCAN, with Bader's analysis of the density", "program": "our DFT code", "known_error": "In our tests on over 100 crystals, our DFT code's and VASP's mean charges of an element differed by 0.01 e in the median, and by about 0.3 e at most, in perchlorates, where our DFT code's match a calculation with all the electrons."}, "notes": ["Sites are numbered by element in the order of the structure's list, and are given only where an element's atoms differ by 0.05 e or more.", "A Bader charge is not an oxidation state: in a salt it's usually smaller, and in an alloy it also counts how the atoms share the space.", "Our own script averages the atoms' charges, and gives any maximum of the density on a bond between two like atoms of a non-metal or metalloid to those atoms.", "Electrons between the atoms, as in an electride, count as an atom's unless the density has a maximum there."], "structure": {"cell": {"a": 9.919, "b": 4.334, "c": 8.429, "beta": 95.26}, "sites": [["La", "2a", 0, 0, 0], ["Y", "4i", 0.3703, 0, 0.6143], ["Ni", "4i", 0.0769, 0, 0.6174], ["Ni", "4i", 0.2627, 0, 0.9185], ["In", "4i", 0.3221, 0, 0.2281]], "relaxed_in": "r²SCAN", "starting_structure": "a calculated one from the Open Quantum Materials Database"}, "values": {"mean_charges_e": {"La": 1.38, "Y": 1.55, "Ni": -0.89, "In": -0.46}, "charges_of_unlike_sites_e": {"Ni1": -1.05, "Ni2": -0.74}, "mean_basin_volumes_Å3": {"La": 23.2, "Y": 16.6, "Ni": 18.9, "In": 24.2}}, "ground_state": {"method": "r²SCAN", "program": "our DFT code", "energy_above_hull_meV_per_atom": 66, "magnetic_order": "none"}, "run_times": {"this_property": ["Our DFT code, r²SCAN single point with Bader charges (9 atoms, 480 k-points): 19 s on 16 vCPUs (AMD EPYC)."]}}